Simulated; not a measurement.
{"formula": "Zn4TeSe3", "space_group": "P-43m", "property": "thermal expansion", "method": {"name": "the quasi-harmonic approximation to first order (Grüneisen's relation), by finite displacements in r²SCAN+rVV10", "program": "The DFT code for the forces and stresses, with our own scripts for the phonons and their sums", "known_error": "In our test of r²SCAN on 31 insulators without moments, mostly simple and all bonded in three dimensions, the mean coefficient near 300 K was typically 9% from the measured one, and nine in ten were within 20%."}, "notes": ["The phonons are frozen waves at 5 special wavevectors, in supercells of up to 32 atoms, with the crystal pulled and pushed by up to 0.8%.", "The modes and the stiffness are kept as at 0 K, so above 300 K a real crystal's coefficient usually rises further than these do.", "The full quasi-harmonic approximation, which lets the crystal soften as it swells and here, as a simplification, takes each frequency as a straight line in the strain, tends to overshoot in insulators.", "The listed modes are at the volume of 0 K, and their Grüneisen parameters are for pressure from all sides. A single mode's is less sure than a group's, above all at a low frequency.", "Left out are defects, melting and other changes of phase, and any anharmonicity beyond the modes' shift with strain.", "A mean coefficient is over the directions, and at one temperature unless a range is named. The bulk moduli are Reuss's bound. Those at 0 and 300 K are the static lattice's at those temperatures' volumes, so they have only the softening that comes from swelling. The modes are grouped by frequency, and their Grüneisen parameters are weighted by heat capacity. Those, the thermal pressures and any compliances are at the volume of 0 K with zero-point motion, and the mean coefficient is the thermal pressure over three times the modulus there.", "Wavevectors q are in the reciprocal axes of the conventional cell.", "The values leave out spin–orbit coupling.", "The remaining notes are on the crystal's structure and ground state.", "The gap in r²SCAN+rVV10 is typically 20 to 30% too narrow, by our tests.", "With spin–orbit coupling a gap in r²SCAN+rVV10 is usually too narrow, so it needn't be nearer the real one than the gap without."], "values": {"mean_linear_expansion_at_300_K_1e-6_per_K": 7.8, "mean_linear_expansion_by_temperature_1e-6_per_K": {"100 K": 4.1, "200 K": 7.0, "300 K": 7.8, "400 K": 8.1, "500 K": 8.2, "700 K": 8.3, "1000 K": 8.4, "1300 K": 8.4}, "mean_linear_expansion_from_300_to_1000_K_1e-6_per_K": 8.2, "fully_quasi_harmonic_expansion_at_300_K_1e-6_per_K": 8.1, "mean_gruneisen_parameter_at_300_K": 0.88, "mean_frequency_by_third_of_the_modes_cm-1": {"lowest": 65, "middle": 168, "highest": 210}, "gruneisen_parameter_by_third_of_the_modes": {"lowest": -0.4, "middle": 1.4, "highest": 1.8}, "part_of_mean_expansion_by_third_of_the_modes_1e-6_per_K": {"lowest": -1.2, "middle": 4.0, "highest": 5.0}, "thermal_pressure_at_300_K_MPa_per_K": 1.5, "zero_point_swelling_percent_of_volume": 0.39, "volume_at_300_K_Å3_per_atom": 24.01, "density_at_300_K_g_per_cm3": 5.41, "static_bulk_modulus_GPa": 63, "bulk_modulus_at_0_K_GPa": 62, "bulk_modulus_at_300_K_GPa": 61, "heat_capacity_at_constant_pressure_at_300_K_J_per_K_mol_atoms": 23.9, "specific_heat_at_300_K_J_per_g_K": 0.305, "calculated_wavevectors": [{"at": "q = (1/4, 0, 0)", "percent_of_zone": 12.5, "modes_as_cm-1_and_gruneisen_parameter": [[35, 0.0], [35, 0.0], [57, 1.3], [64, -1.1], [64, -1.1], [72, -0.6], [72, -0.6], [76, -0.7], [78, -0.6], [154, 1.3], [174, 1.38], [174, 1.38], [184, 1.26], [189, 1.14], [198, 1.86], [198, 1.86], [200, 1.95], [202, 1.98], [202, 1.98], [206, 2.09], [211, 1.94], [211, 1.94], [214, 1.22], [237, 1.17]]}, {"at": "q = (1/4, 1/4, 0)", "percent_of_zone": 25.0, "modes_as_cm-1_and_gruneisen_parameter": [[34, -0.6], [50, 0.1], [65, -1.1], [69, -0.6], [70, -0.4], [74, -0.3], [75, -0.5], [83, 0.8], [88, 0.1], [149, 1.3], [152, 1.2], [169, 1.2], [184, 1.37], [195, 1.6], [198, 1.73], [199, 2.15], [199, 1.95], [201, 1.73], [202, 1.83], [204, 2.05], [213, 1.47], [214, 1.69], [214, 1.89], [232, 1.23]]}, {"at": "q = (1/2, 1/4, 0)", "percent_of_zone": 25.0, "modes_as_cm-1_and_gruneisen_parameter": [[56, -0.5], [56, -0.4], [67, -0.2], [68, 0.0], [71, -0.5], [71, -0.3], [86, 0.0], [90, 0.0], [114, 1.1], [120, 1.2], [152, 1.2], [158, 1.1], [187, 1.49], [188, 1.44], [197, 1.88], [198, 1.93], [198, 2.12], [201, 1.76], [202, 1.94], [204, 2.03], [216, 1.84], [216, 1.83], [222, 1.34], [226, 1.24]]}, {"at": "q = (1/2, 1/4, 1/4)", "percent_of_zone": 25.0, "modes_as_cm-1_and_gruneisen_parameter": [[52, -1.0], [56, -0.8], [60, -0.4], [62, -0.1], [65, -0.6], [65, -0.6], [80, -0.1], [83, 0.0], [129, 1.0], [134, 1.0], [150, 1.1], [158, 1.0], [192, 1.57], [193, 1.54], [198, 1.93], [198, 1.97], [200, 1.93], [201, 1.94], [202, 1.78], [204, 2.0], [213, 1.82], [214, 1.86], [217, 1.39], [221, 1.33]]}, {"at": "q = (1/2, 1/2, 1/4)", "percent_of_zone": 12.5, "modes_as_cm-1_and_gruneisen_parameter": [[52, -1.1], [52, -1.1], [55, -1.2], [56, -0.8], [65, -0.3], [67, -0.2], [67, -0.2], [69, -0.2], [145, 0.9], [147, 0.9], [147, 0.9], [158, 0.9], [197, 2.25], [197, 1.68], [197, 1.68], [198, 1.68], [200, 1.9], [202, 1.78], [202, 1.78], [203, 1.96], [212, 1.71], [212, 1.71], [212, 1.62], [213, 1.61]]}]}, "structure": {"cell": {"a": 5.754}, "sites": [["Zn", "4e", 0.2591, 0.2591, 0.2591], ["Te", "1a", 0, 0, 0], ["Se", "3c", 0, 0.5, 0.5]], "relaxed_in": "r²SCAN+rVV10", "starting_structure": "an ordered model of a disordered alloy, made by putting other elements into a structure from the Materials Project or the Crystallography Open Database and relaxing it with the learned potential PET-OMat"}, "ground_state": {"method": "r²SCAN+rVV10", "program": "dft", "energy_above_hull_meV_per_atom": 20, "magnetic_order": "none"}, "notes_on_the_results": {"notes": ["As a check, a set that samples the zone more coarsely (2 special wavevectors, in supercells of up to 32 atoms) gives a mean coefficient of 7.8 × 10⁻⁶/K and a mean Grüneisen parameter of 0.88. Both sets were chosen by the learned potentials PET-OMAD and PET-MAD, which give 7.1 and 9.6 × 10⁻⁶/K for the mean coefficient, on structures that the potentials relaxed and DFT didn't.", "In the coarser set of wavevectors, the Grüneisen parameters of the groups of modes differ by up to 0.01, and their mean frequencies by up to 1%.", "Modes with a negative Grüneisen parameter cancel 15% of what the rest adds to the mean coefficient. In the coarser set that share is 15%.", "In DFT the crystal has no imaginary mode at the wavevectors that were calculated for these numbers, near the volume that zero-point motion gives it. It is stable throughout the zone in the learned potentials PET-OMAD, PET-MAD and PET-OMat, on structures that the potentials relaxed and DFT didn't.", "A separate calculation of its harmonic spectrum, by frozen waves, found no imaginary mode at its own wavevectors."]}, "run_times": {"this_property": ["The learned potential PET-OMAD, relaxation, and quasi-harmonic phonons in supercells (8-atom unit cell): 28 s on 4 vCPUs (AMD EPYC).", "The learned potential PET-MAD, relaxation, and quasi-harmonic phonons in supercells (8-atom unit cell): 66 s on 4 vCPUs (Intel Xeon).", "The learned potential PET-OMat, relaxation, and quasi-harmonic phonons in supercells (8-atom unit cell): 1.7 min on 4 vCPUs (AMD EPYC).", "r²SCAN+rVV10 single point, 8 runs (8 atoms, 128 k-points): 10 to 13 s each on 4 vCPUs (AMD EPYC), summing to 96 s.", "r²SCAN+rVV10 single point, 56 runs (32 atoms): from 30 s (32 k-points) to 62 s (48 k-points) on 16 vCPUs (AMD EPYC), summing to 39 min.", "Together these used 11 vCPU-hours."]}}